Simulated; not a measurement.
{"formula": "SrCu4Sb2", "space_group": "P4_2/mnm", "property": "optical response and colour of a metal", "method": {"name": "r²SCAN", "program": "dft", "known_error": "In our tests on 21 metals, its reflectance near 633 nm missed the measured one by 4 percentage points in the median, but by 19 to 28 in copper, TiN and AuAl₂, and in an earlier test by 38 in VN."}, "notes": ["The spectrum is that of independent particles, without local fields or spin–orbit coupling. The free electrons' damping isn't calculated, but taken as 0.1 eV. The transitions between bands are smeared by 0.1 eV, and their lifetimes, which would smooth peaks and dips, are left out.", "A reflectance is a flat surface's at normal incidence, and the colour is that of its mirror reflection in daylight. They and ε are means over polarisations. The film is free-standing and has that mean ε, and the sunlight is AM1.5G. The sphere is far smaller than the wavelength, and a value for a range is a mean over photon energy.", "r²SCAN puts the filled d bands of Cu too high, so any transitions from them begin too low, in a true metal by some tenths of an eV.", "The lowest plasmon is taken as the first energy at which ε₁ rises through zero with an ε₂ under 2, or under 5 if that zero is sharp. The strongest peak of energy loss can lie far higher. Over 8 eV ε₁ often grazes zero, so the plasmon can be many eV wide, and another zero could have counted. Its energy hasn't been tested against measurement."], "values": {"unscreened_plasma_energy_of_free_electrons_eV": 3.55, "least_unscreened_plasma_energy_over_polarisations_eV": 3.13, "polarisation_of_plasmon_and_onset": "along c", "lowest_plasmon_eV": 13.88, "interband_onset_eV": null, "reflectance_percent": {"450 nm": 47, "550 nm": 50, "633 nm": 54, "650 nm": 54}, "permittivity_at_633_nm": {"ε1": -1.5, "ε2": 18}, "interband_ε2": {"0.5 eV": 26, "0.75 eV": 25, "1 eV": 22, "1.25 eV": 20, "1.5 eV": 24, "2 eV": 17, "3 eV": 12, "5 eV": 7.1}, "plasmonic_quality_−ε1/ε2_at_633_nm": 0.08, "colour_CIELAB": {"L*": 76, "a*": 2, "b*": 4, "C*": 4}, "sunlight_absorbed_by_an_opaque_piece_percent": 47, "daylight_through_a_10_nm_film_percent": 28, "width_of_hyperbolic_range_eV": 0.0, "absorption_of_a_small_sphere_in_water_um2_per_um3": {"400 to 700 nm": 17, "700 to 1350 nm": 5.7}, "mean_interband_ε2_from_800_to_2500_nm": 23}, "structure": {"cell": {"a": 8.098, "c": 4.075}, "sites": [["Sr", "2a", 0, 0, 0], ["Cu", "8i", 0.1367, 0.5768, 0], ["Sb", "4f", 0.2772, 0.2772, 0]], "relaxed_in": "r²SCAN", "starting_structure": "a guess, made by putting other elements into a known structure and scaling its cell"}, "ground_state": {"method": "r²SCAN", "program": "dft", "energy_above_hull_meV_per_atom": 116, "magnetic_order": "none"}, "notes_on_the_results": {"notes": ["The free electrons' plasma energy is 3.55 eV (3.1 across c and 4.3 along c). The plasmon is given for light polarised along c, where the crystal conducts best. That polarisation's ε₁ first rises through zero at 1.26 eV, but with an ε₂ of 13 that is too damped to count as a plasmon. The lowest zero that is sharp, or has little loss, is the plasmon at 13.88 eV.", "Up to 8 eV, the mean ε₂ of the transitions between bands has a local peak of 25 at 1.6 eV. For light polarised along c, the ε₂ of the transitions between bands is already over 1 at 0.3 eV, the lowest energy that is looked at, so no onset is given. A clear window, in which it stays under 1 just above the plasmon, is looked for only where the plasmon lies under 5 eV.", "At 633 nm, depending on the polarisation, it reflects 56% across c and 49% along c, a contrast of 7 points.", "The absorption of a small sphere of it in water has no strong, clear peak between 0.5 and 5 eV, but rises to 67 μm² per μm³ by 5 eV. The sphere's plasmon needs ε₁ near −3.5 and a small ε₂.", "From 2.67 eV to 4.36 eV, ε₁ is negative for one polarisation and positive for another, and that is the widest of several such stretches. But to count as hyperbolic it has to be larger in size than ε₂ in both, and no such range is 0.05 eV wide. Within that stretch it comes nearest at 2.88 eV, where ε is −1.9 + 13i across c and 2.5 + 11i along c.", "The remaining notes are on the crystal's structure and ground state.", "Another structure of this formula, one built by analogy with a form of SrAg₄Sb₂, in space group R-3m, lies 52 meV per atom below the crystal."]}, "run_times": {"this_property": ["r²SCAN single point with independent-particle optics (14 atoms, 216 k-points, 206 bands, k·p interpolation between the k-points): 2.0 min on 4 vCPUs (AMD EPYC)."]}}